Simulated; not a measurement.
{"formula": "Nb12MoIn3", "space_group": "Pmmm", "property": "plasma frequency and Fermi velocity", "method": {"name": "r²SCAN", "program": "The DFT code and BoltzTraP2 26.3.1", "known_error": "In our tests on 28 metals, its plasma frequencies missed the measured ones by 13% in the median and were mostly too high, most of all in the magnets Fe and FeSn, at 1.7 and 2.6 times the measured."}, "notes": ["BoltzTraP2 interpolated the bands from 2197 irreducible k-points. The sums over the Fermi surface are at 300 K, without spin–orbit coupling. The plasma frequency is Drude's, unscreened. All electrons are taken to have one mean free path λ, which isn't calculated. Correlations that make electrons heavier are left out."], "structure": {"cell": {"a": 5.267, "b": 5.3, "c": 10.554}, "sites": [["Nb", "2i", 0.2593, 0, 0], ["Nb", "2j", 0.2506, 0, 0.5], ["Nb", "2r", 0, 0.5, 0.1181], ["Nb", "2r", 0, 0.5, 0.3719], ["Nb", "4v", 0.5, 0.2583, 0.2433], ["Mo", "1f", 0.5, 0.5, 0], ["In", "1h", 0.5, 0.5, 0.5], ["In", "2q", 0, 0, 0.2494]], "relaxed_in": "r²SCAN", "starting_structure": "a calculated one from the Alexandria database"}, "values": {"plasma_frequency_eV": 2.83, "rms_fermi_velocity_1e5_m_per_s": 2.41, "resistivity_times_mean_free_path_1e-16_ohm_m2": 16.1, "lowest_plasma_frequency_eV": 2.68, "highest_plasma_frequency_eV": 2.94, "resistivity_times_mean_free_path_along_best_axis_1e-16_ohm_m2": 14.7, "resistivity_times_mean_free_path_along_worst_axis_1e-16_ohm_m2": 19.0}, "ground_state": {"method": "r²SCAN", "program": "dft", "energy_above_hull_meV_per_atom": 14, "magnetic_order": "none"}, "notes_on_the_results": {"notes": ["The plasma frequency is 2.94 eV along a, 2.87 along c and 2.68 along b, with a root mean square of 2.83. On their own k-mesh, these sums have 0.98 states per eV and atom at the Fermi level.", "The resistivity times λ is 14.7 × 10⁻¹⁶ Ω m² along a, 15.3 along c and 19.0 along b, with a harmonic mean of 16.1."]}, "run_times": {"this_property": ["r²SCAN single point with band energies, 11 runs (16 atoms, 144 k-points): from 14 s (bands at 60 k-points) to 73 s (bands at 732 k-points) on 16 vCPUs, summing to 7.0 min.", "BoltzTraP2, band interpolation and Boltzmann transport, 5 runs (16 atoms, 11 bands): from 4 s (132 irreducible k-points) to 34 s (2,197 irreducible k-points) on 4 vCPUs (Intel Xeon), summing to 60 s.", "Together these used 1.9 vCPU-hours."]}}